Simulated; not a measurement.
{"formula": "EuAtCl", "space_group": "Pnma", "property": "refractive index and optical absorption", "method": {"name": "r²SCAN+rVV10 by independent particles, moved to HSE06's gap, without excitons, local fields, phonons or spin–orbit coupling", "program": "dft", "known_error": "We have no test on magnets, and in our tests on 54 other crystals with direct gaps over 1.2 eV, it missed the refractive index measured below the gap by 3% on average."}, "notes": ["Spin–orbit coupling, which is left out, may change the gap and this spectrum.", "The onsets share the error of HSE06's gap. In our tests on three rock-salt chalcogenides of divalent europium, HSE06's gap was 1 to 1.5 eV narrower than the measured one, and we have no test on its other compounds.", "The remaining notes are on the crystal's structure and ground state.", "Nearly all the compounds of At from which the hull is built are copies of like elements' compounds, so a missing competing phase is likelier than usual.", "r²SCAN can make the volume of a compound of divalent Eu 5% too small. Spin–orbit coupling, left out unless a result names it, is strong in At. In our r²SCAN tests it raised four astatides' formation energies by 0.2 eV per At atom, lowered KAtF₄'s by as much, and narrowed the astatides' gaps by up to 0.9 eV.", "r²SCAN puts europium's filled 4f states too high, so the real gap may be much wider than r²SCAN's.", "The ground state's two gaps alone don't show whether spin–orbit coupling has inverted the bands.", "With spin–orbit coupling a gap in r²SCAN+rVV10 is usually too narrow, unless the bands are inverted, so it needn't be nearer the real one than the gap without.", "r²SCAN+rVV10 can choose the wrong magnetic order, or give one to a crystal that really has none."], "caution": "Some of these results are doubtful; see the notes after them.", "structure": {"cell": {"a": 8.271, "b": 4.696, "c": 9.632}, "sites": [["Eu", "4c", 0.2094, 0.25, 0.1171], ["At", "4c", 0.4754, 0.25, 0.8309], ["Cl", "4c", 0.3569, 0.25, 0.4376]], "relaxed_in": "r²SCAN+rVV10", "starting_structure": "a guess, made by putting other elements into another crystal's structure, with its cell estimated from like compounds, by learned potentials and a fit to DFT's volumes"}, "values": {"refractive_index_at_long_wavelengths": 2.06, "electronic_permittivity": 4.24, "refractive_index_at_589_nm": 2.12, "refractive_index_at_589_nm_by_polarisation": {"along a": 2.12, "along b": 2.13, "along c": 2.1}, "birefringence_at_long_wavelengths": 0.032, "birefringence_at_589_nm": 0.038, "abbe_number": 24, "onset_of_direct_absorption_at_1_per_μm_eV": 3.39, "onset_above_band_gap_eV": 0.2, "onset_of_direct_absorption_at_10_per_μm_eV": 4.09, "direct_absorption_at_589_nm_per_μm": 0, "efficiency_of_an_ideal_solar_cell_0.5_μm_thick_by_direct_absorption_percent": 1.8}, "ground_state": {"method": "r²SCAN+rVV10", "program": "dft", "energy_above_hull_meV_per_atom": 0, "magnetic_order": "ferromagnetic"}, "notes_on_the_results": {"notes": ["Every transition is moved up by 2.00 eV, which makes the least direct gap 3.19 eV, as in HSE06. That is also its band gap.", "The transition across r²SCAN+rVV10's least direct gap, at Γ, is weak: its Kane energy 2|p|²/m is 0.20 eV, as a mean over polarisations (0.17 along a, 0.31 along b and 0.11 along c). That is summed over the 22 transitions within about 0.03 eV of the lowest. The first transition at that point whose mean Kane energy is 1 eV or more lies 2.75 eV higher.", "Some polarisation reaches 1 per μm at 3.29 eV, and at 3.61 eV all of them do, a spread of 0.32 eV. By axis, it is first reached at 3.45 eV along a, 3.29 eV along b and 3.61 eV along c.", "Up to 10 eV, the mean ε₂, smoothed by 0.1 eV, has peaks of 1.7 at 4.4 eV and 9.5 at 7.9 eV.", "Sunlight (AM1.5G) offers 1.1 mA/cm² above the band gap of 3.19 eV, of which a film 500 nm thick on a mirror, with no reflection at its front, absorbs 0.7. With only the radiative loss of a perfect absorber with that gap, a film's efficiency would be 1.8%. That is as uncertain as the absorption near the edge.", "The shift exceeds the gap that it corrects, so the strength of the absorption near the edge is uncertain. Where that absorption is strong, the index is uncertain too, even at long wavelengths. In a magnet one shift for all transitions is crude, and those within an ion's own shell, which colour many such crystals, are missing. With At, spin–orbit coupling could lower the edge by anything from almost nothing to about 1.2 eV, and no value from this spectrum is corrected for that. If p, d or f levels of At form a band edge, spin–orbit coupling mixes them, which can brighten a weak or forbidden transition, though not one that parity forbids, and can shrink the spread between polarisations. r²SCAN+rVV10 misplaces the f levels of Eu, so the transitions from or to them are unreliable."]}, "run_times": {"this_property": ["HSE06 single point with band energies (12 atoms, 45 k-points, bands at 8 k-points, spin-polarised): 2.0 min on 16 vCPUs (Intel Xeon).", "r²SCAN+rVV10 single point with independent-particle optics, 2 runs (12 atoms, 112 k-points, spin-polarised): 37 s (1 k-point for the optics, 68 empty bands) and 17 min (114 empty bands, k·p interpolation between the k-points) on 16 vCPUs.", "Together these used 5.2 vCPU-hours."]}}